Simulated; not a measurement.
{"formula": "Fe7Sn8", "space_group": "P2/m", "property": "Bader charges", "method": {"name": "r²SCAN, with Bader's analysis of the density", "program": "our DFT code", "known_error": "In our tests on over 100 crystals, our DFT code's and VASP's mean charges of an element differed by 0.01 e in the median, and by about 0.3 e at most, in perchlorates, where our DFT code's match a calculation with all the electrons."}, "notes": ["Sites are numbered by element in the order of the structure's list, and are given only where an element's atoms differ by 0.05 e or more.", "A Bader charge is not an oxidation state: in a salt it's usually smaller, and in an alloy it also counts how the atoms share the space.", "Our own script averages the atoms' charges, and gives any maximum of the density on a bond between two like atoms of a non-metal or metalloid to those atoms.", "Electrons between the atoms, as in an electride, count as an atom's unless the density has a maximum there.", "The values leave out spin–orbit coupling.", "The remaining notes are on the crystal's structure and ground state.", "r²SCAN puts the magnetic metals Cr, Fe and Co too low in energy beside many of their compounds, so one that has been made can seem unstable, most of all where that element is among its competing phases. r²SCAN puts grey tin, the reference for Sn, about 0.1 eV per atom too far below white tin, the metal (against the real difference in Mehl et al., arXiv:2010.07168). So a metal's formation energy can be about 0.1 eV too high for each Sn atom, as our fit to measured intermetallics also finds, with a wide scatter. That changes its energy above the hull only where elemental Sn is a competing phase.", "r²SCAN can give a metal moments that are too large, or that the real one lacks, and can choose the wrong order."], "structure": {"cell": {"a": 5.315, "b": 4.329, "c": 12.117, "beta": 97.47}, "sites": [["Fe", "1a", 0, 0, 0], ["Fe", "1d", 0.5, 0, 0], ["Fe", "1f", 0, 0.5, 0.5], ["Fe", "2m", 0.3074, 0, 0.2063], ["Fe", "2n", 0.1317, 0.5, 0.2935], ["Sn", "2m", 0.187, 0, 0.8085], ["Sn", "2m", 0.2417, 0, 0.4345], ["Sn", "2n", 0.2699, 0.5, 0.0724], ["Sn", "2n", 0.3722, 0.5, 0.6668]], "relaxed_in": "r²SCAN", "starting_structure": "a guess, made by putting other elements into another crystal's structure, and relaxing or resizing it with learned potentials"}, "values": {"mean_charges_e": {"Fe": 0.02, "Sn": -0.01}, "charges_of_unlike_sites_e": {"Fe1": 0.02, "Fe2": -0.01, "Fe3": -0.04, "Fe4": 0.05, "Fe5": 0.03, "Sn1": -0.11, "Sn2": 0.0, "Sn3": 0.0, "Sn4": 0.05}, "mean_basin_volumes_Å3": {"Fe": 13.7, "Sn": 22.6}}, "ground_state": {"method": "r²SCAN", "program": "our DFT code", "energy_above_hull_meV_per_atom": 129, "magnetic_order": "ferromagnetic"}, "run_times": {"this_property": ["Our DFT code, r²SCAN single point with Bader charges (15 atoms, 336 k-points, spin-polarised): 95 s on 16 vCPUs (AMD EPYC)."]}}